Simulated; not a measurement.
{"formula": "ZnF3", "space_group": "R-3c", "property": "band gap", "method": {"name": "HSE06, without phonons or spin–orbit coupling", "program": "dft", "known_error": "In our tests HSE06 and r²SCAN disagreed on which magnets are half-metals, as on Co₂MnSi and Co₂FeSi, and we have no test of one spin's gap against measurement."}, "notes": ["HSE06 exaggerates a metal's splitting of the spins, and can make a half-metal of one that really has no such gap, or no moments.", "The calculation keeps the crystal's symmetry, so it could miss a gap that needs orbitals or charges to order, or atoms to pair.", "The remaining notes are on the crystal's structure and ground state.", "Without a U, r²SCAN can turn an insulating oxide or halide with moments into a metal.", "r²SCAN can give a metal moments that are too large, or that the real one lacks, and can choose the wrong order."], "caution": "The crystal's structure or ground state is in some doubt; see the notes after the results.", "values": {"band_gap_eV": 0.0, "gap_of_one_spin_eV": 9.07, "sizes_of_the_largest_moments_within_atomic_spheres_μB": {"Zn": 0.28, "F": 0.25}}, "structure": {"cell": {"a": 4.981, "c": 13.294}, "sites": [["Zn", "6b", 0, 0, 0], ["F", "18e", 0.3745, 0, 0.25]], "relaxed_in": "r²SCAN", "starting_structure": "a calculated one from the Alexandria database"}, "ground_state": {"method": "r²SCAN", "program": "dft", "energy_above_hull_meV_per_atom": 101, "band_gap_eV": 0.0, "magnetic_order": "ferromagnetic"}, "notes_on_the_results": {"notes": ["The valence and conduction bands overlap, by at least 0.36 eV.", "It is a half-metal in HSE06: the majority spin has a gap of 9.07 eV, with the Fermi level about 1.0 eV above the gap's lower edge.", "In r²SCAN it is a half-metal too.", "The remaining notes are on the crystal's structure and ground state.", "The Zn ions lie on a symmetry axis and, by a rough count from the net moment, may have their d level partly filled, and no run started from a Jahn–Teller distortion that alternates from ion to ion. So r²SCAN could have missed a gap that needs such a distortion, or an order of the orbitals or charges."]}, "run_times": {"this_property": ["HSE06 single point with band energies (8 atoms, 196 k-points, bands at 12 k-points, spin-polarised): 32 s on 16 vCPUs (AMD EPYC)."]}}